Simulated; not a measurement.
{"formula": "AgGaTe2", "space_group": "I-42d", "property": "point defect", "of": {"defect": "interstitial H"}, "method": {"name": "DD-RSH-CAM supercell at one k-point, with the atoms relaxed from where r²SCAN+rVV10 left them after a search in PBEsol, and corrected for its size, with r²SCAN+rVV10's changes of energy in a larger supercell of 96 atoms", "program": "VASP 6.6.1, with our DFT code for the band gap and the permittivities, and pydefect 0.10.1 for the correction", "known_error": "Hydrogen's levels were 0.13 eV from measured ones on average in eight semiconductors; those tests had no larger supercell and no relaxation in the hybrid."}, "notes": ["Charges from +1 to −1 were calculated, in a supercell of 48 atoms whose images lie 11.7 Å apart. There, at one mean-value k-point, away from Γ, VASP relaxed 15 defect structures with PBEsol, and then, with r²SCAN+rVV10, the best at each charge that the defect held. A relaxation stops, often at its first step in the second functional, once it is predicted to gain under 4 meV more in the first or 8 meV in the second, and that gain is counted. One that runs out of steps may have up to 50 meV left. The size correction (after Kumagai and Oba) uses a static permittivity of 11.9 to 12.3 by axis.", "Only its likeliest places were calculated, so a lower one may have been missed. Only the nearest neighbours are listed, so longer bonds may be left out.", "The remaining notes are on the crystal's structure and ground state.", "r²SCAN+rVV10 puts Cu's and Ag's filled d levels too high, so such a compound's gap is typically 0.6 to 1.1 eV too narrow, and can close.", "With spin–orbit coupling a gap in r²SCAN+rVV10 is usually too narrow, so it needn't be nearer the real one than the gap without."], "caution": "The crystal's structure or ground state is in some doubt; see the notes after the results.", "structure": {"cell": {"a": 6.327, "c": 12.049}, "sites": [["Ag", "4a", 0, 0, 0], ["Ga", "4b", 0, 0, 0.5], ["Te", "8d", 0.2685, 0.25, 0.125]], "relaxed_in": "r²SCAN+rVV10", "starting_structure": "a measured one from the Crystallography Open Database"}, "values": {"host_band_gap_eV": 1.59, "stable_charges": [1, -1], "transition_levels": [{"charges": "+1/-1", "above_valence_band_eV": 0.89, "below_conduction_band_eV": 0.7}]}, "ground_state": {"method": "r²SCAN+rVV10", "program": "our DFT code", "energy_above_hull_meV_per_atom": 0, "magnetic_order": "none"}, "notes_on_the_results": {"notes": ["VASP then relaxed the perfect cell and three of the defect's structures in DD-RSH-CAM, on the same lattice but without dispersion forces. The perfect cell's atoms moved by up to 0.03 Å, which gained 0.04 eV, and the defect's structures were given the same moves beforehand. The valence-band top is the perfect cell's highest level, moved by r²SCAN's step from its k-point to the true top. The gap of 1.59 eV is DD-RSH-CAM's by our DFT code on r²SCAN's structure, plus the 0.05 eV by which relaxing widened it at the cell's k-point. These values leave out spin–orbit coupling, which narrows the ground state's gap by 0.18 eV. DD-RSH-CAM's share of exact exchange falls from 100% at short range to 10% at long range, which is the inverse of the crystal's electronic permittivity, and is half way between at 0.4 Å.", "With r²SCAN+rVV10, VASP also relaxed the states that are stable or nearly so in a larger supercell, of 96 atoms whose images lie 14.7 Å apart, and corrected them likewise. That changed their energies by +0.01 eV at +1, +0.02 eV at 0 and +0.05 eV at −1. DD-RSH-CAM wasn't run in that cell, and its energies at those charges are given the same changes.", "As the Fermi level rises through the gap, the defect's charge goes from +1 to −1. (+1/−1) lies 0.89 eV above the valence-band top and 0.70 eV below the conduction-band bottom. It takes more than one electron at once (negative U), and there the charge 0 lies 0.69 eV higher by a hydrogen-like estimate.", "Counting from the valence-band top, the study from r²SCAN+rVV10's energies, in HSE06's gap of 1.2 eV, has (+1/−1) at 0.65 eV. That puts (+1/−1) 0.60 eV below HSE06's conduction-band bottom.", "At a charge of +1, it has 1 Te at 1.70 Å. At a charge of −1, it has 1 Ga at 1.59 Å, and one Ga atom has moved 1.2 Å towards it.", "The defect's own relaxation in DD-RSH-CAM gained 0.05 eV at +1, 0.06 eV at 0 and 0.01 eV at −1.", "From H₂ gas at 1000 K and 1 bar, whatever else that would form, H⁺ costs 1.20 eV with the Fermi level at the valence-band top.", "The remaining notes are on the crystal's structure and ground state.", "Learned potentials relaxed some other structures of this formula and put them higher, and DFT didn't calculate them, so one may still be lower."]}, "run_times": {"this_property": ["Our DFT code, r²SCAN DFPT permittivity and Born charges with their ground state (8 atoms, 147 k-points, further k-points of its own for the field's response): 41 s on 16 vCPUs (AMD EPYC).", "Our DFT code, RPA@r²SCAN dielectric matrix at one q-point with its ground state (8 atoms, 4 k-points, 1,006 empty bands, 150 eV screening cutoff): 17 s on 16 vCPUs (AMD EPYC).", "Our DFT code, DD-RSH-CAM single point (8 atoms, 75 k-points): 32 s on 16 vCPUs (AMD EPYC).", "Our DFT code, DD-RSH-CAM's screened stand-in single point with band energies (8 atoms, 75 k-points, bands at 1 k-point): 45 s on 16 vCPUs (AMD EPYC).", "Our DFT code, r²SCAN single point, 2 runs (8 atoms): 6 s (36 k-points) and 11 s (147 k-points) on 4 vCPUs (AMD EPYC).", "Our DFT code, r²SCAN single point with band energies, 3 runs (8 atoms): from 11 s (5×5×5 k-mesh, bands at 3 k-points) to 21 s (5×5×5 k-mesh, bands at 61 k-points) on 4 vCPUs, summing to 43 s.", "Our DFT code, HSE06 single point with band energies (8 atoms, 75 k-points, bands at 1 k-point): 46 s on 16 vCPUs (Intel Xeon 6975P-C).", "Our DFT code, HSE06 single point (8 atoms, 75 k-points): 53 s on 16 vCPUs (Intel Xeon).", "Our DFT code, r²SCAN DFPT Γ-point phonons, permittivity and Born charges with their ground state (8 atoms, 147 k-points, further k-points of its own for the field's response): 2.3 min on 16 vCPUs (AMD EPYC).", "pydefect, finite-size charge corrections, 18 runs: 2 to 4 s each on 4 vCPUs, summing to 41 s.", "Its runs, timed or not, include those on the perfect crystal, and the semilocal search for the defect's structures."]}}